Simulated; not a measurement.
{"formula": "Ti6SiC4", "space_group": "Cmcm", "property": "electric field gradients and quadrupole couplings", "method": {"name": "r²SCAN", "program": "dft", "known_error": "In our tests on 74 crystals, 83 quadrupole couplings of various elements lay typically 10% from the measured ones, and within 25% four times in five, though small ones can be far off."}, "notes": ["The gradients are for atoms at rest. Vzz is the tensor's principal value of largest size. A coupling is the size of eQVzz/h, for the isotope's tabulated quadrupole moment Q (Stone, IAEA, INDC(NDS)-0833, 2021). A site's number counts its element's sites in the structure's order."], "caution": "Some of these results are doubtful; see the notes after them.", "structure": {"cell": {"a": 3.111, "b": 10.301, "c": 16.178}, "sites": [["Ti", "4a", 0, 0, 0], ["Ti", "4c", 0, 0.1447, 0.25], ["Ti", "8f", 0, 0.274, 0.5781], ["Ti", "8f", 0, 0.4633, 0.1495], ["Si", "4c", 0, 0.8392, 0.25], ["C", "8f", 0, 0.0909, 0.1223], ["C", "8f", 0, 0.3612, 0.0403]], "relaxed_in": "r²SCAN", "starting_structure": "a calculated one from the Alexandria database"}, "values": {"sites": {"Ti1": {"Vzz_1e21_V_per_m2": -2.17, "asymmetry": 0.41, "Vzz_axis": "at 18° to its shortest bond (to C)", "isotope": "49Ti", "quadrupole_coupling_size_MHz": 13.0, "highest_NQR_line_MHz": 2.73}, "Ti2": {"Vzz_1e21_V_per_m2": 5.33, "asymmetry": 0.79, "Vzz_axis": "along b", "isotope": "49Ti", "quadrupole_coupling_size_MHz": 31.8, "highest_NQR_line_MHz": 6.36}, "Ti3": {"Vzz_1e21_V_per_m2": 3.5, "asymmetry": 0.13, "Vzz_axis": "towards a neighbouring C", "isotope": "49Ti", "quadrupole_coupling_size_MHz": 20.9, "highest_NQR_line_MHz": 4.47}, "Ti4": {"Vzz_1e21_V_per_m2": 2.21, "asymmetry": 0.9, "Vzz_axis": "at 88° to its shortest bond (to C)", "isotope": "49Ti", "quadrupole_coupling_size_MHz": 13.2, "highest_NQR_line_MHz": 2.59}, "Si": {"Vzz_1e21_V_per_m2": 2.53, "asymmetry": 0.22}, "C1": {"Vzz_1e21_V_per_m2": 0.23, "asymmetry": 0.13}, "C2": {"Vzz_1e21_V_per_m2": -1.02, "asymmetry": 0.23}}}, "ground_state": {"method": "r²SCAN", "program": "dft", "energy_above_hull_meV_per_atom": 3, "magnetic_order": "none"}, "notes_on_the_results": {"notes": ["At Si, C1 and C2, a coarser mesh of k-points may change the gradient by up to a quarter, or by 0.04 × 10²¹ V/m² where it is small.", "Where the asymmetry is near 1, Vzz's sign and axis say little."]}, "run_times": {"this_property": ["r²SCAN single point with electric field gradients, 2 runs (22 atoms): 11 s (441 k-points) and 15 s (768 k-points) on 16 vCPUs (AMD EPYC)."]}}